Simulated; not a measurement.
{"material": "I4₁/amd HfSiO₄(110) on P-6m2 WC(10-11)", "what": "A dielectric film's permittivity, and the inverse capacitance of its ideal interface, calculated in r²SCAN+rVV10", "check_against_measurements": "The interface capacitance from this method failed its check against measurements, so it is only an ideal, abrupt interface's and shouldn't be taken for a real device's. On six measured capacitors it did worse than guessing, being about 60 m²/F too low for two of amorphous Al₂O₃, for which sapphire stood in, and from 7 too low to 9 too high for the others. The permittivities were far better than guessing, but also missed the bars that were set beforehand: the static one through a few crystals with soft modes, and the electronic one narrowly.", "cell": {"method": "Both lattices are from r²SCAN+rVV10 in VASP, and the electrode is strained to fit the film. This is the pair's smallest fit, whose faces needn't be those that would grow. The learned potential PET-MAD, with D3's dispersion, relaxed 32 placings and chose the endings and how the two lie. r²SCAN+rVV10 in our DFT code then relaxed the stack to 0.01 eV/Å, within any symmetry that it nearly had, and with the electrode's last 3 Å held where that potential left it. The DFT runs have no spin. It wasn't searched for unstable modes, and nothing tests whether the two would react.", "film": {"bulk_lattice_lengths_A": [6.557, 6.557, 5.963], "atoms": 120, "thickness_between_outer_atoms_A": 22.7, "plane_at_the_interface_before_relaxing": "4 O"}, "electrode": {"bulk_lattice_lengths_A": [2.905, 2.905, 2.833], "atoms": 60, "thickness_between_outer_atoms_A": 9.7, "plane_at_the_interface_before_relaxing": "5 C and 5 W", "strain_in_the_plane": "+4.7% and −4.0%"}, "shortest_distance_across": "2.11 Å, from the electrode's W to the film's O"}, "definitions": "The permittivity is along the film's normal. For a film of thickness t, 1/C per area is t/(ε ε₀) plus this one interface's inverse capacitance, and a capacitor's other interface adds its own. t counts from where the film would begin if all its atoms had the density of its middle, and each Å by which that plane is moved into the film adds 11.29/ε m²/F. A negative value only means that the film acts thinner than t. The added oxide thickness is the same quantity in Å of SiO₂. The electrode's imperfect screening is included. A small part of that, the Fermi level's rise within its bands, was worked out from its levels outside the program. Here t counts from 1.58 Å above the electrode's highest atom. Our DFT code's own output counts t from the input's dielectric_boundary, midway between the two sides, and lacks that small part, so it prints another value.", "with_relaxed_ions": {"method": "r²SCAN+rVV10, on 5×3 k-points with 0.15 eV of Gaussian smearing. A charged sheet over the film draws in 3×10¹² electrons per cm², and the values come from a straight line through the potential's change in the film. The ions relax in its field, at 0 K, with the film free along its normal and in shear but clamped in its plane. Constant forces cancel those that the first relaxation left.", "program": "Our DFT code (PAW, 500 eV)", "known_error": "The permittivity was a median of 4% from measurements at room temperature, on 39 crystals, but four of the five measured above 30 came out 18 to 110% too high. The inverse capacitance failed its check, and in trials on about 40 stacks a thicker film, a tighter relaxation or an electrode's finer k-mesh moved it by up to 0.8 m²/F, but for one that then fell into another structure.", "errors_from_the_lines_bend_and_any_leak_alone": {"permittivity": 0.005, "inverse_capacitance_m2_per_F": 0.006}, "static_permittivity": 11.4, "inverse_interface_capacitance_m2_per_F": 0.3, "added_oxide_thickness_A": 0.1}, "with_frozen_ions": {"method": "r²SCAN+rVV10, on 5×3 k-points with 0.15 eV of Gaussian smearing. A charged sheet over the film draws in 3×10¹² electrons per cm², and the values come from a straight line through the potential's change in the film. The ions are frozen.", "program": "Our DFT code (PAW, 500 eV)", "known_error": "The permittivity was 5% too high on average, against 36 measured crystals. This inverse capacitance wasn't compared with measurements. A k-mesh twice as fine moved it by up to 0.3 m²/F on ten electrodes. VASP repeated it within 0.5 on five of the six stacks that had a value in both codes.", "errors_from_the_lines_bend_and_any_leak_alone": {"permittivity": 0.003, "inverse_capacitance_m2_per_F": 0.03}, "electronic_permittivity": 3.67, "inverse_interface_capacitance_m2_per_F": -0.5, "added_oxide_thickness_A": -0.2}, "bulk_crystal": {"method": "The dielectric response of the film's bulk crystal in r²SCAN+rVV10, along the film's normal, at 0 K and in a fixed cell", "program": "our DFT code", "known_error": "Against measurements, the electronic value was 5% too high on average (41 crystals). The static one was a median of 5% off (43), but up to 60% too high where a mode is soft, and over three times too high in rutile.", "pressure_at_this_lattice_GPa": 0.7, "static_permittivity": 11.4, "electronic_permittivity": 3.66}, "structure": {"about": "As relaxed above. The first 120 atoms are the film's.", "cell_in_the_plane_A": [[3.225, 5.015], [-7.8, 5.015]], "symbols": "O O Hf Si O O O O Hf Si O O O O Hf Si O O O O Hf Si O O O O Hf Si O O O O Hf Si O O O O Hf Si O O O O Hf Si O O O O Hf Si O O O O Hf Si O O O O Hf Si O O O O Hf Si O O O O Hf Si O O O O Hf Si O O O O Hf Si O O O O Hf Si O O O O Hf Si O O O O Hf Si O O O O Hf Si O O O O Hf Si O O C W C W C W C W C W C W C W C W C W C W C W C W C W C W C W C W C W C W C W C W C W C W C W C W C W C W C W C W C W C W", "positions_A": "0.28 3.58 40.28; -4.85 6.44 40.28; -3.43 7.52 39.25; -5.04 5.01 39.50; -0.87 4.71 38.54; -3.70 5.32 38.54; -4.86 7.95 37.85; 0.29 2.08 37.85; -2.28 5.01 37.03; 1.62 2.51 37.00; 1.48 3.87 36.15; -6.04 6.16 36.15; -3.29 6.16 35.56; -1.27 3.87 35.56; -5.04 5.01 34.69; -3.43 7.52 34.70; -4.73 7.08 33.84; 0.16 2.94 33.84; -6.49 5.45 33.23; 1.93 4.57 33.23; 1.62 2.51 32.37; -2.28 5.01 32.37; -0.14 1.37 31.51; -4.43 8.66 31.51; 0.61 3.65 30.91; -5.18 6.38 30.91; -3.43 7.52 30.05; -5.04 5.01 30.05; -0.83 4.57 29.19; -3.74 5.45 29.19; -4.88 7.96 28.59; 0.31 2.07 28.59; -2.29 5.01 27.72; 1.62 2.50 27.73; 1.48 3.87 26.87; -6.04 6.15 26.87; -3.29 6.15 26.26; -1.28 3.87 26.26; -5.04 5.02 25.40; -3.43 7.52 25.40; -4.73 7.08 24.55; 0.16 2.95 24.54; -6.50 5.47 23.94; 1.92 4.59 23.93; 1.62 2.52 23.07; -2.28 5.00 23.09; -0.14 1.37 22.20; -4.42 8.67 22.24; 0.63 3.65 21.58; -5.17 6.37 21.64; -3.41 7.52 20.77; -5.03 5.01 20.77; -0.86 4.53 19.89; -3.75 5.46 19.90; -4.87 8.04 19.40; 0.31 2.14 19.20; 0.05 0.08 18.49; -6.11 7.61 18.45; 1.72 3.97 17.58; -5.85 6.25 17.63; -5.23 3.58 40.28; 0.66 6.44 40.28; -1.14 2.51 39.25; 0.47 5.01 39.50; -6.38 4.71 38.54; 1.81 5.32 38.54; -2.57 2.94 37.85; -1.99 7.09 37.85; 0.00 0.00 37.03; -3.90 2.51 37.00; -4.04 3.87 36.15; -0.53 6.16 36.15; -1.01 1.14 35.56; -3.56 8.89 35.56; 0.47 5.01 34.70; -1.14 2.51 34.70; -2.44 2.07 33.84; -2.13 7.96 33.84; -0.98 5.45 33.23; -3.59 4.57 33.23; -3.90 2.51 32.37; 3.23 5.01 32.37; -2.42 6.38 31.51; -2.14 3.65 31.51; -4.90 3.65 30.91; 0.33 6.38 30.91; -1.14 2.51 30.05; 0.47 5.01 30.05; -6.34 4.57 29.19; 1.77 5.45 29.19; -2.60 2.95 28.58; -1.98 7.08 28.58; 3.23 5.01 27.73; -3.90 2.51 27.72; -4.04 3.88 26.87; -0.53 6.16 26.87; -1.00 1.14 26.26; -3.57 8.89 26.26; 0.48 5.01 25.41; -1.14 2.51 25.40; -2.44 2.06 24.54; -2.13 7.96 24.54; -0.97 5.44 23.94; -3.58 4.56 23.95; -0.67 7.51 23.09; 3.22 5.03 23.08; -2.42 6.37 22.24; -2.14 3.64 22.22; -4.89 3.64 21.63; 0.31 6.38 21.59; -1.16 2.51 20.74; 0.46 5.02 20.72; -6.30 4.58 19.89; 1.75 5.51 19.86; -2.60 2.89 19.20; -2.01 7.03 19.32; -2.34 4.92 18.45; -0.74 7.43 18.39; -4.21 3.83 17.62; -0.69 5.97 17.65; -0.35 2.79 6.00; 1.82 3.11 6.29; -6.39 6.51 7.86; -0.27 2.80 8.15; -0.64 1.22 9.72; -6.34 6.54 10.05; 0.81 2.95 11.61; -0.59 1.24 11.92; -5.24 6.67 13.50; 0.86 2.96 13.80; 0.49 1.41 15.27; 2.27 4.77 15.69; -0.62 5.79 6.00; -1.68 1.10 6.29; 1.14 4.51 7.86; -0.54 5.81 8.15; -0.92 4.23 9.72; 1.19 4.53 10.05; 0.54 5.95 11.60; -0.87 4.25 11.91; 2.28 4.67 13.50; 0.58 5.96 13.80; 0.20 4.38 15.26; -1.18 2.68 15.60; -4.38 6.80 6.00; -2.22 7.12 6.29; -2.62 5.51 7.86; -4.31 6.81 8.15; -4.68 5.23 9.72; -2.58 5.53 10.05; -3.23 6.96 11.61; -4.63 5.25 11.93; -1.52 5.66 13.48; -3.18 6.97 13.82; -3.55 5.38 15.36; -4.95 3.63 15.65; -4.11 3.79 6.00; -1.95 4.11 6.29; -2.35 2.50 7.86; -4.04 3.80 8.15; -1.19 7.24 9.72; -2.31 2.52 10.05; -2.96 3.95 11.60; -1.14 7.26 11.92; -1.23 2.67 13.49; -2.92 3.97 13.82; -3.26 2.37 15.32; -1.43 5.67 15.67; -4.65 9.81 6.00; -5.71 5.11 6.29; -2.89 8.52 7.86; -4.58 9.82 8.15; -4.95 8.24 9.72; -2.85 8.54 10.05; -6.72 4.95 11.61; -4.89 8.27 11.93; -5.00 3.66 13.49; -6.68 4.97 13.84; -3.84 8.40 15.44; -5.19 6.66 15.65"}, "run_times": ["structure search with the learned potential PET-MAD and D3 (180 atoms): 539 s on 16 vCPUs (AMD EPYC).", "r²SCAN+rVV10 relaxation of the stack in our DFT code (180 atoms): 439 s on 32 vCPUs (AMD EPYC).", "r²SCAN+rVV10 gating of the stack with frozen ions in our DFT code (180 atoms): 664 s on 32 vCPUs (AMD EPYC).", "r²SCAN+rVV10 gating of the stack with relaxed ions in our DFT code (180 atoms): 2,340 s on 60 vCPUs (Intel Xeon).", "r²SCAN+rVV10 dielectric response of the bulk crystal in our DFT code (12 atoms): 65 s on 16 vCPUs (AMD EPYC)."]}